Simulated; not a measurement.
{"formula": "RbNa2InBr4", "space_group": "P2/m", "property": "band gap", "method": {"name": "HSE06, without phonons or spin–orbit coupling, but for the values that name the coupling", "program": "dft", "known_error": "In our tests on 31 oxides and halides of Zn, Cd, Ga, In, Ge, Sn or Sb, HSE06's gap was nearly always narrower than the measured one, by 0.55 eV on average."}, "notes": ["Coordinates of k are in the reciprocal axes of the conventional cell."], "structure": {"cell": {"a": 7.548, "b": 4.371, "c": 7.968, "beta": 108.44}, "sites": [["Rb", "1a", 0, 0, 0], ["Na", "1f", 0, 0.5, 0.5], ["Na", "1g", 0.5, 0, 0.5], ["In", "1e", 0.5, 0.5, 0], ["Br", "2m", 0.2428, 0, 0.7151], ["Br", "2n", 0.2669, 0.5, 0.2872]], "relaxed_in": "r²SCAN+rVV10", "starting_structure": "a calculated one from the Alexandria database"}, "values": {"band_gap_eV": 3.5, "gap_type": "indirect", "valence_top_at": "zone-boundary point k = (0, 0, 0.5)", "conduction_bottom_at": "zone-boundary point k = (0.5, 0.5, −0.5)", "least_direct_gap_eV": 3.75, "least_direct_gap_at": "zone-boundary point k = (0.5, 0, 0)", "band_gap_with_spin_orbit_eV": 3.46}, "ground_state": {"method": "r²SCAN+rVV10", "program": "dft", "energy_above_hull_meV_per_atom": 44, "band_gap_eV": 2.99, "magnetic_order": "none"}, "notes_on_the_results": {"notes": ["The gap with spin–orbit coupling is HSE06's, less the 0.04 eV that the coupling takes from the gap in r²SCAN on this structure."]}, "run_times": {"this_property": ["HSE06 single point with band energies (8 atoms, 48 k-points, bands at 6 k-points): 7 s on 16 vCPUs (AMD EPYC).", "r²SCAN single point, 2 runs (8 atoms): 4 s (36 k-points) and 6 s (144 k-points) on 4 vCPUs (AMD EPYC).", "r²SCAN single point with band energies (8 atoms, 36 k-points, bands at 109 k-points): 3 s on 16 vCPUs (AMD EPYC).", "r²SCAN single point with band energies, 2 runs (8 atoms, 36 k-points): 4 s (bands at 17 k-points) and 6 s (bands at 60 k-points) on 4 vCPUs (AMD EPYC).", "r²SCAN+SOC single point with band energies (8 atoms, 36 k-points, with a search for the band edges over many further k-points): 8 s on 16 vCPUs (Intel Xeon).", "Together these used 6.1 vCPU-minutes.", "Of these, the runs added for a study of the band edges with spin–orbit coupling (methods run: r²SCAN, r²SCAN+SOC) used 4.3 vCPU-minutes.", "A calculation may also rest on runs that weren't added for it."]}}